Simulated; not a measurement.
{"formula": "C30H16N4", "space_group": "P-1", "property": "relaxed structure and formation energy", "method": {"name": "r²SCAN+rVV10", "program": "dft", "known_error": "On molecular and organic crystals with hydrogen in our tests, none with a Hubbard U, it put 14 formation energies 0.1 eV per atom below their measured enthalpies, and made volumes 5% too small, on average. Its competing phases and elements may have used any of our builds. Put on one zero, their energies agreed within 0.13 meV per atom in nine of ten, but about one magnetic run in fifty ended in another state."}, "notes": ["The hull is built from a list of measured and predicted phases of these elements, in the same method. Most of those were relaxed by a learned potential and then loosely by DFT, which in a few left the potential's cell as it was.", "The formation energy leaves out zero-point energy, which matters with so much hydrogen.", "The cohesive energy is relative to free atoms, and not to free molecules.", "An organic compound can lie far above the hull and still keep, since its bonds change only over high barriers.", "The groups are judged by their atoms' distances, and leave out bonds to metals.", "A label such as C1 counts that element's sites, in the structure's order.", "The formation energy is relative to graphite, H₂ molecules and N₂ molecules.", "Our list of phases has no other structure of this formula, so none was compared."], "caution": "Some of these results are doubtful; see the notes after them.", "structure": {"cell": {"a": 7.006, "b": 7.806, "c": 9.16, "alpha": 79.97, "beta": 89.99, "gamma": 86.08}, "sites": [["C", "2i", 0.0064, 0.4442, 0.3613], ["C", "2i", 0.0448, 0.6679, 0.5173], ["C", "2i", 0.0536, 0.6169, 0.3742], ["C", "2i", 0.1072, 0.7329, 0.2503], ["C", "2i", 0.1199, 0.6889, 0.1069], ["C", "2i", 0.1517, 0.9047, 0.26], ["C", "2i", 0.3043, 0.0197, 0.7389], ["C", "2i", 0.3051, 0.0736, 0.8773], ["C", "2i", 0.3559, 0.1298, 0.6131], ["C", "2i", 0.3583, 0.2372, 0.8883], ["C", "2i", 0.4146, 0.3516, 0.7618], ["C", "2i", 0.4141, 0.2981, 0.6206], ["C", "2i", 0.4723, 0.5198, 0.7724], ["C", "2i", 0.471, 0.4168, 0.4922], ["C", "2i", 0.4707, 0.3697, 0.3487], ["H", "2i", 0.0112, 0.4042, 0.2536], ["H", "2i", 0.079, 0.7987, 0.5275], ["H", "2i", 0.2603, 0.8907, 0.7323], ["H", "2i", 0.2633, -0.0137, 0.9751], ["H", "2i", 0.3507, 0.0862, 0.5074], ["H", "2i", 0.3552, 0.2802, 0.9948], ["H", "2i", 0.4236, 0.2445, 0.3346], ["H", "2i", 0.4687, 0.5593, 0.8801], ["N", "2i", 0.1331, 0.6588, 0.9877], ["N", "2i", 0.1868, 0.0461, 0.2668]], "relaxed_in": "r²SCAN+rVV10", "before_relaxation": {"source": "a measured one from the Crystallography Open Database", "space_group": "P-1", "cell": {"a": 7.153, "b": 7.972, "c": 9.226, "alpha": 80.11, "beta": 89.79, "gamma": 86.67}, "sites": [["C", "2i", 0.006, 0.4461, 0.3611], ["C", "2i", 0.0448, 0.6647, 0.5198], ["C", "2i", 0.0538, 0.617, 0.3752], ["C", "2i", 0.1066, 0.7313, 0.2542], ["C", "2i", 0.1189, 0.6899, 0.1086], ["C", "2i", 0.1513, 0.9023, 0.2656], ["C", "2i", 0.3069, 0.0271, 0.739], ["C", "2i", 0.3069, 0.0798, 0.8766], ["C", "2i", 0.3582, 0.1349, 0.614], ["C", "2i", 0.3585, 0.2404, 0.8878], ["C", "2i", 0.4144, 0.3536, 0.7607], ["C", "2i", 0.4146, 0.3006, 0.6212], ["C", "2i", 0.4712, 0.5199, 0.7711], ["C", "2i", 0.4718, 0.4184, 0.4922], ["C", "2i", 0.4728, 0.3712, 0.3495], ["H", "2i", 0.0102, 0.4147, 0.263], ["H", "2i", 0.0769, 0.7833, 0.5313], ["H", "2i", 0.2678, 0.9104, 0.7308], ["H", "2i", 0.2697, 0.0027, 0.9672], ["H", "2i", 0.3554, 0.0989, 0.5145], ["H", "2i", 0.356, 0.2786, 0.9846], ["H", "2i", 0.4327, 0.2574, 0.3374], ["H", "2i", 0.4689, 0.5548, 0.8708], ["N", "2i", 0.1309, 0.6622, 0.9905], ["N", "2i", 0.1856, 0.0398, 0.2733]]}}, "values": {"formation_energy_eV_per_atom": 0.128, "energy_above_hull_meV_per_atom": 270, "cohesive_energy_eV_per_atom": 5.63, "band_gap_eV": 0.62, "gap_is_direct": false, "least_direct_gap_eV": 0.66, "density_g_per_cm3": 1.46, "volume_Å3_per_atom": 9.84, "magnetic_order": "none", "covalent_groups_of_non_metals_per_formula_unit": {"C12H4N4": 1, "C18H12": 1}, "dimensions_of_bonding": 0, "is_polar": false, "nearest_neighbours_Å": {"C–H": 1.08, "C–N": 1.16, "C–C": 1.35}, "neighbours": {"C1, C2, C7, C8, C9, C10, C13 and C15": "1 H at 1.08 to 1.09 Å and 2 C at 1.35 to 1.43 Å (C–C–C 120 to 121°)", "C3, C4, C11, C12 and C14": "3 C at 1.39 to 1.44 Å", "C5 and C6": "1 N at 1.16 Å and 1 C at 1.41 to 1.42 Å (N–C–C 177 to 179°)", "H1, H2, H3, H4, H5, H6, H7 and H8": "1 C at 1.08 to 1.09 Å", "N1 and N2": "1 C at 1.16 Å"}, "lowest_mixture_of_other_formulas": [{"formula": "C", "share_of_atoms": 0.58}, {"formula": "NH3", "space_group": "P2_13", "share_of_atoms": 0.32, "formation_energy_eV_per_atom": -0.365, "structure_is_from": "the Materials Project"}, {"formula": "CH4", "space_group": "I-43m", "share_of_atoms": 0.1, "formation_energy_eV_per_atom": -0.258, "structure_is_from": "the Materials Project"}], "energy_above_that_mixture_meV_per_atom": 270}, "measured": ["Measured at 100 K: a = 7.153 Å, b = 7.972 Å, c = 9.226 Å, α = 80.11°, β = 89.79° and γ = 86.67° (Dobrowolski et al., CrystEngComm, 2014; COD 7213763). The relaxed volume is 4.9% smaller. In the measured cell, the relaxed fractional coordinates put every atom but H within 0.08 Å of its measured place, and every H within 0.17 Å. A measured place of H is often rough, above all where it was found with X-rays, which hardly see H and put it too near the atom that it is bonded to."], "notes_on_the_results": {"notes": ["DFT reaches this structure both by itself and after a learned potential has taken the relaxation's first steps. No distortion of lower symmetry was looked for, except any that an order of spins or orbitals brings, so the crystal may be unstable against one.", "With a gap as narrow as this crystal's, r²SCAN+rVV10 can put the wrong valley lowest, as it does in Ge.", "The strongest bonds, judged by their lengths, form separate C₁₈H₁₂ and C₁₂H₄N₄ groups, and the shortest contact between those is H–H at 2.26 Å. That joins two of one kind of part, and not parts of different kinds. Between atoms other than H it is N–N at 3.18 Å.", "No moments survive from a start with parallel spins.", "The band gap is indirect, from the zone-boundary point k = (0.5, 0, 0) to the zone-boundary point k = (0, 0.5, 0.5). The least direct gap lies at Γ. Here k is in the reciprocal axes of the conventional cell.", "In our tests on crystals of molecules, so narrow a gap in r²SCAN+rVV10 was typically 25 to 40% narrower than HSE06's, which may itself be too narrow."]}, "run_times": {"relaxation_and_ground_state": ["The learned potential PET-MAD, first guess at the structure, which DFT may not use (50 atoms): 42 s on 4 vCPUs (AMD EPYC).", "r²SCAN+rVV10 single point, 2 runs (50 atoms, spin-polarised): 8 s (24 k-points) and 32 s (16 k-points) on 16 vCPUs.", "r²SCAN+rVV10 relaxation, 4 runs (50 atoms): from 21 s (24 k-points, 9 steps) to 66 s (36 k-points, 13 steps) on 16 vCPUs (Intel Xeon), summing to 2.5 min.", "r²SCAN+rVV10 single point with band energies, 2 runs (50 atoms, 48 k-points): 19 s (bands at 52 k-points) and 44 s (bands at 156 k-points) on 16 vCPUs (Intel Xeon).", "Together these used 71 vCPU-minutes."]}}